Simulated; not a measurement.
{"formula": "FeInUSe3", "space_group": "Cmcm", "property": "magnetic ground state among collinear orders", "method": {"name": "r²SCAN+rVV10", "program": "dft", "known_error": "On compounds of Ce, Yb and the actinides in our tests, it told rightly whether a magnet has a net moment or is an antiferromagnet in 29 of 41, and gave moments to 30 of 43 that have no magnetic order. Its competing phases and elements may have used any of our builds. Put on one zero, their energies agreed within 0.13 meV per atom in nine of ten, but about one magnetic run in fifty ended in another state."}, "notes": ["The moments are spins alone, and a site's is that within a sphere whose radius is about 0.4 of its atom's shortest bond.", "A label such as Se1 counts that element's sites, in the structure's order.", "The values with spin–orbit coupling rest on a further run, with no atom moved and the spins started along c. All the others leave it out. A small change in an actinide's spin doesn't show that the coupling matters little.", "A partly filled 5f shell has several states in r²SCAN, and a calculation can end in one that is up to 0.1 eV per atom above the lowest, with another gap and another ranking of the magnetic orders. In our tests, r²SCAN's volumes for metals with moments on uranium ran from 4% too small to 7% too large.", "The moments on uranium are the spins alone, without the orbital moment, which opposes the spin and is usually as large or larger. The real moments on uranium, and their order, may be quite different, and in many such metals they vanish.", "The fillings of the 5f orbitals in these states weren't compared, so some of the difference between them may not be a coupling of the spins.", "Without a U, r²SCAN+rVV10 can turn an insulating sulfide or selenide with moments into a metal, as r²SCAN did GaV₄S₈ in our tests, though most such metals had no gap in HSE06 either.", "r²SCAN+rVV10 can give a metal moments that are too large, or that the real one lacks, and can choose the wrong order.", "r²SCAN puts the magnetic metals Cr, Fe and Co too low in energy beside many of their compounds, so this crystal's energy above the hull may be too high."], "caution": "Some of these results are doubtful; see the notes after them.", "values": {"magnetic_order": "ferrimagnetic", "kind_of_order_is_decided_in_this_method": false, "net_moment_μB_per_formula_unit": 1.0, "magnetisation_T": 0.076, "site_moments_μB": {"Fe": 3.13, "U": -2.18, "Se1": 0.1, "Se2": 0.08}, "spin_polarisation_at_fermi_level_percent": -100, "whole_band_gap_of_the_insulating_spin_eV": 1.77, "with_spin_orbit": {"sizes_of_spin_moments_μB": {"Fe": 3.11, "U": 2.04}, "net_spin_moment_μB_per_formula_unit": 1.1}, "without_it_on_the_same_k_points": {"sizes_of_spin_moments_μB": {"Fe": 3.13, "U": 2.18}, "net_spin_moment_μB_per_formula_unit": 1.0}, "list_of_orders": [{"order": "the ground state's order (spins opposed in all of the Fe–U pairs at 3.38 Å, none of the Fe–Fe pairs at 3.98 Å, none of the U–U pairs at 5.33 Å and all of the Fe–U pairs at 7.16 Å)", "energy_meV_per_magnetic_atom": -160}, {"order": "spins opposed in all of the Fe–U pairs at 3.38 Å, none of the Fe–Fe pairs at 3.98 Å, none of the U–U pairs at 5.33 Å and none of the Fe–U pairs at 7.16 Å", "energy_meV_per_magnetic_atom": -159}, {"order": "spins opposed in half of the Fe–U pairs at 3.38 Å, all of the Fe–Fe pairs at 3.98 Å, all of the U–U pairs at 5.33 Å and half of the Fe–U pairs at 7.16 Å", "energy_meV_per_magnetic_atom": -101}, {"order": "parallel spins", "energy_meV_per_magnetic_atom": 0}]}, "structure": {"cell": {"a": 3.939, "b": 14.767, "c": 10.581}, "sites": [["Fe", "4c", 0, 0.4657, 0.25], ["In", "4c", 0, 0.7528, 0.25], ["U", "4a", 0, 0, 0], ["Se", "4c", 0, 0.0701, 0.25], ["Se", "8f", 0, 0.3666, 0.0668]], "relaxed_in": "r²SCAN+rVV10", "starting_structure": "a calculated one from the Alexandria database"}, "ground_state": {"method": "r²SCAN+rVV10", "program": "dft", "energy_above_hull_meV_per_atom": 119}, "notes_on_the_results": {"notes": ["By their coarse meshes of k-points, the list's energies can be several meV off.", "The polarisation is averaged over about 0.1 eV, and is negative since it favours the minority spin.", "The magnetic order is undecided, since the lowest states are too close to rank with confidence. One of them has opposed spins and no net moment, and the values are for another. Spins are opposed in all of the Fe–U pairs at 3.34 Å and in none of the Fe–Fe pairs at 3.94 Å.", "This is the lowest state found from 11 collinear starts. The list's distances and energies, per Fe or U atom, are from rougher runs with fewer k-points, on the structure relaxed from parallel spins. With the two compared states relaxed and with the full k-points, this state lies 170 meV per Fe or U atom below parallel spins. The list leaves out further states, from −93 up.", "It is a half-metal, with its gap in the majority spin. DFT can miss strong correlation in the 5f bands of uranium, so the real states at the Fermi level may be quite different."]}}